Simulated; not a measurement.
{"formula": "BaYAu", "space_group": "P4/nmm", "property": "orbital make-up of the electronic states", "method": {"name": "r²SCAN, with Löwdin's projections of the states", "program": "our DFT code", "known_error": "In our tests on 61 crystals, our DFT code and VASP agreed within 0.05 eV on a centre and 1 point on a share nine times in ten, but another choice of orbitals often changes a share by 10 to 60% of itself, and typically moves a centre by 0.1 eV, or by 0.3 for an early metal's d and 0.7 for a metal's p."}, "notes": ["Our DFT code projects the states on free atoms' orbitals, made orthogonal by Löwdin's method, and our own script averages over energy, so counts and shares are approximate.", "A shell's centre is the mean energy of the middle 80% of its filled states, over all its element's atoms, and its marks are the means around their 10% and 90% points. Its count includes its share of the bonds, so a formally empty shell has one too.", "Energies are from the Fermi level, and states are counted down to −12 eV, or −17 for Ba 5p and Y 4d. A shell may have gaps between its marks, so its centre is a mean and needn't be a level. Weight in a distant band can pull a mark far out, and the centre too.", "Densities of states are of both spins, and are converged to about 5%, except beside narrow peaks and in dips. Those at the Fermi level are averaged over about 0.1 eV, so beside a steep edge they take in its tail.", "The rest of the states lies in shells that aren't named, such as most elements' outer s, or in no orbital, as between the atoms. Most metals' empty p shells aren't projected on, so their neighbours' counts and shares take in part of that weight.", "The empty d shell of Ba is projected on for the shares, and not for the counts.", "The d shells of Ba and Y are wide enough to take in part of the neighbours' states, so their weight in the filled states and at the Fermi level can be too high.", "These states are calculated without spin–orbit coupling, which would split Au 5d and Ba 5p."], "caution": "The crystal's structure or ground state is in some doubt; see the notes after the results.", "structure": {"origin_choice": 2, "cell": {"a": 5.155, "c": 7.7}, "sites": [["Ba", "2c", 0.25, 0.25, 0.3835], ["Y", "2a", 0.75, 0.25, 0], ["Au", "2c", 0.25, 0.25, 0.8171]], "relaxed_in": "r²SCAN", "starting_structure": "a calculated one from the Alexandria database"}, "values": {"filled_shells": {"Ba 5p": {"electrons_per_atom": 6.0, "centre_eV": -14.25, "lower_mark_eV": -14.5, "upper_mark_eV": -14.0}, "Y 4d": {"electrons_per_atom": 2.3, "centre_eV": -1.73, "lower_mark_eV": -5.0, "upper_mark_eV": -0.1}, "Au 5d": {"electrons_per_atom": 9.6, "centre_eV": -4.93, "lower_mark_eV": -5.1, "upper_mark_eV": -4.7}}, "states_at_the_fermi_level_per_eV_per_atom": 1.06, "mean_states_per_eV_per_atom_in_ranges_from_the_fermi_level": {"−1.5 to 0 eV": 0.77, "−0.3 to 0 eV": 1.13, "0 to 0.3 eV": 1.08, "0 to 1.5 eV": 0.86}, "shares_at_the_fermi_level_percent": {"Y 4d": 40, "Ba 5d": 37, "Au 5d": 2, "the rest": 22}, "states_at_the_fermi_level_per_eV_per_atom_of_its_element": {"Ba 5d": 1.16, "Y 4d": 1.26, "Au 5d": 0.058}}, "ground_state": {"method": "r²SCAN", "program": "our DFT code", "energy_above_hull_meV_per_atom": null, "magnetic_order": "antiferromagnetic"}, "notes_on_the_results": {"notes": ["Within 1.5 eV of the Fermi level the density of states, per eV and atom and averaged over about 0.1 eV, is highest (1.38) at +1.20 eV. Within 1.5 eV of the Fermi level it is lowest (0.24) at −0.85 eV.", "The remaining notes are on the crystal's structure and ground state.", "The spin density's absolute value adds up to 0.85 μB per formula unit, and the moments within atomic spheres, without their signs, to 0.06. Before it's relaxed, this state lies 2.5 meV per atom below the one without spin, and 2.9 on a finer k-mesh. Another pattern of the spins is too close in energy to rank, so the pattern is in doubt, and with it the bands near the Fermi level. DFT often gives a metal weak moments that the real one lacks, so this one's may not be real.", "A further run with spin–orbit coupling ended with markedly other moments than the ground state's, which may or may not be the coupling's doing.", "The energy above the hull has no value, since the competing phases weren't searched for spins that no one atom holds, which could lower them too."]}, "run_times": {"this_property": ["Our DFT code, r²SCAN single point with density of states, 2 runs (12 atoms, 147 k-points, 845-point k-mesh for the density of states, spin-polarised): 6.5 to 9.0 min each on 4 vCPUs (Intel Xeon).", "Our DFT code, r²SCAN single point with density of states, 2 runs (12 atoms, 147 k-points, 845-point k-mesh for the density of states, spin-polarised): 90 s to 19 min each on 16 vCPUs (Intel Xeon).", "Together these used 6.4 vCPU-hours.", "Of these, the runs added for the analysis of the shells (methods run: r²SCAN) used 60 vCPU-minutes.", "Of these, the runs added for the analysis of the Fermi level (methods run: r²SCAN) used 5.4 vCPU-hours.", "A calculation may also rest on runs that weren't added for it."]}}